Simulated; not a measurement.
{"formula": "Y2Ni4PdAs3", "space_group": "P-4m2", "property": "Bader charges", "method": {"name": "r²SCAN, with Bader's analysis of the density", "program": "our DFT code", "known_error": "In our tests on over 100 crystals, our DFT code's and VASP's mean charges of an element differed by 0.01 e in the median, and by about 0.3 e at most, in perchlorates, where our DFT code's match a calculation with all the electrons."}, "notes": ["Sites are numbered by element in the order of the structure's list, and are given only where an element's atoms differ by 0.05 e or more.", "A Bader charge is not an oxidation state: in a salt it's usually smaller, and in an alloy it also counts how the atoms share the space.", "Our own script averages the atoms' charges, and gives any maximum of the density on a bond between two like atoms of a non-metal or metalloid to those atoms.", "Electrons between the atoms, as in an electride, count as an atom's unless the density has a maximum there."], "values": {"mean_charges_e": {"Y": 1.78, "Ni": -0.21, "Pd": -0.57, "As": -0.72}, "charges_of_unlike_sites_e": {"Ni1": -0.13, "Ni2": -0.13, "Ni3": -0.29, "As1": -0.55, "As2": -0.8}, "mean_basin_volumes_Å3": {"Y": 14.8, "Ni": 13.3, "Pd": 17.8, "As": 19.1}}, "structure": {"cell": {"a": 4.023, "c": 9.76}, "sites": [["Y", "2g", 0, 0.5, 0.2469], ["Ni", "1a", 0, 0, 0], ["Ni", "1b", 0.5, 0.5, 0], ["Ni", "2g", 0, 0.5, 0.6383], ["Pd", "1c", 0.5, 0.5, 0.5], ["As", "1d", 0, 0, 0.5], ["As", "2g", 0, 0.5, 0.87]], "relaxed_in": "r²SCAN", "starting_structure": "a calculated one from the Alexandria database"}, "ground_state": {"method": "r²SCAN", "program": "our DFT code", "energy_above_hull_meV_per_atom": 60, "magnetic_order": "none"}, "run_times": {"this_property": ["Our DFT code, r²SCAN single point with Bader charges (10 atoms, 576 k-points): 63 s on 4 vCPUs (Intel Xeon)."]}}